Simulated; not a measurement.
{"formula": "NaLa2IrO6", "space_group": "P2_1/c", "property": "Bader charges", "method": {"name": "r²SCAN, with Bader's analysis of the density", "program": "our DFT code", "known_error": "In our tests on over 100 crystals, our DFT code's and VASP's mean charges of an element differed by 0.01 e in the median, and by about 0.3 e at most, in perchlorates, where our DFT code's match a calculation with all the electrons."}, "notes": ["A Bader charge is not an oxidation state: in a salt it's usually smaller, and in an alloy it also counts how the atoms share the space.", "Our own script averages the atoms' charges, and gives any maximum of the density on a bond between two like atoms of a non-metal or metalloid to those atoms.", "The values leave out spin–orbit coupling.", "The remaining notes are on the crystal's structure and ground state.", "The magnetic orders were compared without spin–orbit coupling, which is strong on Ir, and can change which is lowest.", "r²SCAN can choose the wrong magnetic order, or give one to a crystal that really has none."], "caution": "The crystal's structure or ground state is in some doubt; see the notes after the results.", "values": {"mean_charges_e": {"Na": 0.86, "La": 2.17, "Ir": 1.99, "O": -1.2}, "mean_basin_volumes_Å3": {"Na": 7.0, "La": 18.2, "Ir": 11.1, "O": 13.2}}, "structure": {"cell": {"a": 5.586, "b": 5.924, "c": 9.691, "beta": 123.44}, "sites": [["Na", "2a", 0, 0, 0], ["La", "4e", 0.2293, 0.0663, 0.744], ["Ir", "2d", 0.5, 0, 0.5], ["O", "4e", 0.1552, 0.1763, 0.449], ["O", "4e", 0.2806, 0.7247, 0.4441], ["O", "4e", 0.3666, 0.0398, 0.2635]], "relaxed_in": "r²SCAN", "starting_structure": "a measured one from the Crystallography Open Database"}, "ground_state": {"method": "r²SCAN", "program": "our DFT code", "energy_above_hull_meV_per_atom": 0, "magnetic_order": "antiferromagnetic"}, "notes_on_the_results": {"notes": ["The remaining notes are on the crystal's structure and ground state.", "Without a U, the gap in r²SCAN of a compound with moments on an open d shell can be several times too narrow.", "By the formula's charges, its Ir has four 5d electrons, and in an octahedron spin–orbit coupling usually leaves such an ion with no moment (J = 0). So the real crystal may well have no moments on Ir, and no order of them. In our tests K₂OsBr₆ and Ba₂YIrO₆ kept their moments even with the coupling, though both are really non-magnetic (Warzanowski et al., doi:10.1103/PhysRevB.108.125120, 2023; and Hammerath et al., arXiv:1707.06027, 2017)."]}, "run_times": {"this_property": ["Our DFT code, r²SCAN single point with Bader charges (40 atoms, 96 k-points, spin-polarised): 2.8 min on 16 vCPUs (AMD EPYC)."]}}